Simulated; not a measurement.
{"formula": "Mg4VO5", "space_group": "I4/m", "property": "surface energy and band edges", "of": {"face": "(3 1 0)", "termination": "Mg4VO5, with Mg4VO5 at 2.12 Å beneath it as cut"}, "method": {"name": "r²SCAN+U (U = 1 eV on V) on a slab", "program": "dft", "known_error": "Magnets with a gap are untested, and on ten faces of other crystals ionisation energies were on average 0.8 eV too low in r²SCAN and 0.4 eV off in HSE06, and up to 1.7 and 1.1 too low. No slab in those tests had a U."}, "notes": ["The slab was started in the crystal's magnetic order, and no other was tried at the face.", "The band edges are the crystal's own, and leave out the face's states in the gap.", "The moments are sizes, for each element's outermost atoms, however deep those lie. Each is within a sphere whose radius is about 0.4 of its atom's shortest bond, so a change in that bond at the face changes the value by that alone.", "The cut breaks 17.8 Mg–O (2.08 to 2.12 Å) and 4.5 V–O (2.16 Å) bonds per nm², for the two new faces together.", "With a U, the d or f electrons at a face may have several states, and no other was sought.", "The slab is bare and stoichiometric. A learned potential (PET-OMat) chose its cut and starting positions, from which r²SCAN+U relaxed it, with its middle held. A reconstruction may have been missed.", "The remaining notes are on the crystal's structure and ground state.", "A non-collinear magnetic order, of which none was calculated, may be lower.", "In our tests on oxides, the gap in r²SCAN with a U missed measured ones by 0.5 eV on average, and was about as often too wide as too narrow.", "r²SCAN+U can choose the wrong magnetic order, or give one to a crystal that really has none."], "caution": "Some of these results are doubtful; see the notes after them.", "structure": {"cell": {"a": 6.692, "c": 4.237}, "sites": [["Mg", "8h", 0.1995, 0.3988, 0], ["V", "2a", 0, 0, 0], ["O", "2b", 0, 0, 0.5], ["O", "8h", 0.1035, 0.6944, 0]], "relaxed_in": "r²SCAN+U (U = 1 eV on V)", "starting_structure": "a calculated one from the Alexandria database", "slab": {"atoms": 320, "thickness_A": 16.9, "surface_cell": {"a": 8.47, "b": 21.16, "gamma": 90.0}}}, "values": {"surface_energy_J_per_m2": 1.15, "ionisation_energy_eV": 2.4, "electron_affinity_eV": -0.15, "gap_at_face_eV": 1.21, "empty_surface_states_below_conduction_bottom_eV": 1.33, "tensile_surface_stress_averaged_over_directions_N_per_m": 3.2, "outer_atoms_move_out_from_slab_middle_A": {"O": 0.01, "Mg": -0.04, "V": 0.02}, "moment_within_spheres_of_topmost_atoms_μB": {"V": 2.23}, "their_moment_within_spheres_in_the_crystal_μB": {"V": 2.2}}, "ground_state": {"method": "r²SCAN+U", "program": "dft", "energy_above_hull_meV_per_atom": 12, "magnetic_order": "antiferromagnetic"}, "notes_on_the_results": {"notes": ["The lowest of the face's empty states lies only 1.19 eV under the vacuum level, and so may reach well outside the face.", "HSE06 wasn't run on this slab, and so gives no band edges, but it gives the crystal a gap of 3.24 eV.", "The remaining notes are on the crystal's structure and ground state.", "The lowest calculated mixture of competing phases rests on the fitted energy of V, with which that metal's compounds are usually off by 0.1 eV for each of its atoms, and seldom by over 0.3. Alloys and other metal-rich compounds of V are left out in r²SCAN+U, and one of them might lower the mixture."]}, "run_times": {"this_property": ["The learned potential PET-OMat, first guess at the structure, which DFT may not use (40 atoms): 17 s on 4 vCPUs (Intel Xeon).", "The learned potential PET-OMat, screening and relaxations of candidate slabs, 5 runs: from 11 s (at most 96 atoms) to 4.3 min (at most 200 atoms, 8 faces) on 16 vCPUs, summing to 9.7 min.", "r²SCAN+U relaxation in a fixed cell, 7 runs (spin-polarised, cell with vacuum): from 67 s (120 atoms, 4 k-points, 6 steps) to 8.2 min (320 atoms, 2 k-points, 4 steps) on 16 vCPUs (AMD EPYC), summing to 24 min.", "r²SCAN+U relaxation in a fixed cell (200 atoms, 2 k-points, spin-polarised, cell with vacuum, 5 steps): 6 s on one H100 GPU.", "r²SCAN+U single point, 12 runs (spin-polarised): from 7 s (40 atoms, 36 k-points) to 4.4 min (320 atoms, 3 k-points, cell with vacuum) on 16 vCPUs (AMD EPYC), summing to 23 min.", "r²SCAN+U single point (40 atoms, 54 k-points, spin-polarised): 23 s on 4 vCPUs (Intel Xeon 6975P-C).", "r²SCAN+U single point (200 atoms, 3 k-points, spin-polarised, cell with vacuum): 5 s on one H100 GPU.", "r²SCAN+U single point with band energies, 5 runs (spin-polarised): from 9 s (40 atoms, 3×3×3 k-mesh, bands at 1 k-point) to 14 min (320 atoms, 3 k-points, bands at 10 k-points, cell with vacuum) on 16 vCPUs (AMD EPYC), summing to 36 min.", "HSE06 single point (40 atoms, 3×3×3 k-mesh, spin-polarised): 43 s on 16 vCPUs (AMD EPYC).", "HSE06 single point, 2 runs (120 atoms, 4 k-points, spin-polarised, cell with vacuum): 9.9 to 10 min each on 16 vCPUs (AMD EPYC).", "HSE06 single point, with its SCF unconverged (120 atoms, 4 k-points, spin-polarised, cell with vacuum): 29 min on 32 vCPUs (AMD EPYC).", "HSE06 single point, unfinished (120 atoms, 4 k-points, spin-polarised, cell with vacuum): 20 h on 32 vCPUs (AMD EPYC).", "Together these used 686 vCPU-hours and 11 s of an H100.", "These runs were for 4 cuts of its faces together."]}}